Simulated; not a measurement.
{"subject": "A step of wet etching: the Ga–As bond of Ga(OH)₂(H₂O)–AsH₂, attacked in water by H₂SO₄, with 3 further water molecules", "context": "The cluster is a free molecule that stands for one site of GaAs, with no lattice to hold it. A metal starts with at most four neighbours here, fewer than it has in many solids, and so may react far more easily than its film. Its levels include its uptake of water, which is taken to be fast, so they aren't like for like with a nonmetal's. It can take up only the case's own few waters, which it shares with any second metal, so it may still have too few. The etchant is met in hot sulfuric acid. Clusters and etchants are crossed systematically, so this needn't be a workable etch, and one step's rate isn't a film's etch rate.", "cluster_smiles": "[OH][Ga:1]([OH])(<-[OH2])[AsH2:2]", "etchant_smiles": "[OH:3]S(O)(=O)=O", "numbered_atoms": "1 is the centre, 2 leaves it, and 3 or an atom like it attacks. Protons on N, O, S and halogens are free to move, so the names are of the starting forms.", "total_charge": 0, "method": {"search": "A learned potential (OrbMol-v2), with a correction for the solvent that we fitted to DFT, searched at random for the complexes, intermediates and saddles, with protons passing directly or by way of the other molecules. It kept only paths on which the named etchant breaks the named bond, though a water may bind the centre too, and which leave the cluster's other bonds whole. So an attack by another of the molecules, on another bond or on a capping group may be faster. Most of that search ran on a quicker network that we taught to copy the potential, which then refined the lowest. A second search tried more of the waters on each metal, and other ways of sharing them and their protons, at the minima and saddles of the likelier paths, and a third did so again at those that then seemed to decide the barrier. DFT converged those that seemed clearly lower, and ωB97M-V chose among them. B3LYP-D4 binds each of a metal's ligands about 10 kJ/mol more weakly than ωB97M-V. That, and its liking for H₃O⁺, were then allowed for in choosing those forms, the paths and the side wells. All structures are closed shells, so no path by way of radicals, or of the solid's own electrons and holes, was searched.", "structures_and_vibrations": "B3LYP-D4 in PySCF, in a C-PCM continuum of water with SMD's radii (but at least 2 Å for metals), then converged the lowest candidates, followed each saddle downhill to both its ends by relaxations in short steps, and gave the vibrations, by differences of its forces. Its basis is def2-SVP on H to F, and def2-TZVP on heavier atoms without the main groups' f functions, with diffuse functions on N, chalcogens and halogens. Every structure, vibration and energy here is from DFT or beyond. ", "energies": "Final energies are single points by PySCF, in the def2-TZVPD basis with density fitting, in SMD's continuum of water at 25 °C, with SMD18's radii for Br and I and at least 2 Å for each metal. Elements past Kr have def2's scalar-relativistic core potentials, and there is no other relativity, no spin–orbit coupling and no counterpoise correction. The second continuum is C-PCM, with 1.2 times the van der Waals radii (1.32 Å for H, and at least 2.4 Å for metals) and no surface tensions. The values in a vacuum are on the same structures. There most ions with two or more negative charges don't bind their last electrons, which only the basis holds in. CCSD(T) is a composite estimate of its basis limit in a vacuum, with ωB97M-V's solvation energy added: Hartree–Fock in quadruple zeta, MP2's correlation extrapolated from triple and quadruple zeta (both by PySCF), and Psi4's DLPNO-CCSD(T) less its local MP2 in triple zeta, with its normal cut-offs, but for a tight one on pairs and looser ones on triples. The bases are jun-cc-pV(n+d)Z for H, B to F and Al to Cl, cc-pwCVnZ for the d block, and aug-cc-pwCVnZ less its highest diffuse shell for the heavier p block, with core potentials from Cu on. The d block's outer cores and the heavier p block's d shells are correlated, and other cores are frozen. On 14 small reactions of ours, the local approximation was 0.014 eV (0.6% of their mean size) from canonical CCSD(T) on average, and at most 0.04 eV (3%), and bound every complex a little too weakly.", "charges_and_bond_orders": "Charges, Wiberg's bond orders (both in intrinsic atomic orbitals) and frontier levels are ωB97M-V's in SMD. Atoms are numbered by their lines in that point's own structure, and angles are in degrees.", "free_energies": "A free energy adds to each method's energy the zero-point and thermal terms of a rigid rotor and harmonic oscillator, with Grimme's free-rotor entropy for soft modes, at 1 mol/L. Each state is the lowest arrangement that was found for it, with no symmetry number or entropy of conformers, so values are for one bond. Changes of conformer and of hydrogen bonds, the moves of protons away from an intermediate's centre or within the reactants' and products' complexes, and a metal's uptake of water are all taken to be fast.", "barriers_and_rates": "The barrier is the largest rise in free energy along the path, from the separate reactants, their complex, or any intermediate that is reached before that rise's top. B3LYP-D4, with estimated thermal terms, judges which minima off the path are so reached. But where such a minimum seemed deep enough to raise the barrier, and its way in lay within about 30 kJ/mol of that top, ωB97M-V at 25 °C settles it for all methods. Every method's barrier is along the path that is lowest by ωB97M-V, which needn't be its own lowest. Rates are Eyring's, with no tunnelling or recrossing. The continuum is that of pure water at 25 °C at every temperature, which is a rough stand-in for a hot or concentrated bath, and its own entropy is counted in the energy. Bringing molecules together costs a gas's entropy here, so a barrier from the separate reactants probably grows too fast with temperature, by roughly 15 kJ/mol in 100 K, and these rates give no reliable activation energy."}, "known_errors": "These calculations missed their check against measurements, in every method. On 31 measured rates of molecules in water, ωB97M-V's barriers are 13 kJ/mol (17%) off on average, which is over a hundredfold in rate. It orders 49 of 53 clearly different pairs of molecules' rates rightly, but its differences are about as far off as the measured ones are large. Against 19 etch rates of Si, Ge and their compounds, each taken as one site's barrier, it's 27 kJ/mol (30%) off, and orders only 16 of 21 clear pairs rightly, so it doesn't predict selectivities. Its 22 activation energies are 30 kJ/mol (51%) too low on average. No molecule tested an oxidation, fluoride's attack on Si, or any bond of Si or Ge but Si–O, and nothing tested HfO₂, ZrO₂, a low-k film or any III–V compound but AlN. For metals, ωB97M-V's barriers are 15 kJ/mol (29%) too low on average for eight exchanges on dissolved Al and Ga. Against nine etch rates of metals' oxides they are 44 (54%) too low, and order only 8 of 14 clear pairs rightly. In our own tests, three new searches in place of the one, with an earlier and less thorough way of following them up, moved 102 barriers by 4 kJ/mol (6%) on average, 13 of them by over 10, and by at most 26. Converging and vibrating the structures again in a triple-zeta basis on every atom moved 21 smaller cases' barriers by 1.2 kJ/mol (1.4%) on average, and by at most 4. The forces leave out the grid's response. Adding it, on a finer grid, moved 34 structures' free energies by 0.3 kJ/mol on average (0.4% of a typical barrier), and by at most 3.", "separate_reactants": {"about": "The zero of every level is the cluster alone at 1 mol/L, and the etchant together with its waters at 1 mol/L, each in the continuum. That leaves out the coming together of HSO₄⁻ and H₃O⁺ from a dilute bath, whose free energy is +21 kJ/mol by ωB97M-V at 1 mol/L, from three waters round each. Its metal has taken up no more water there, so the other levels include any that it then binds.", "cluster": {"centre": "Ga2", "centre's_charge": 1.08, "centre's_neighbours": [{"atoms": "Ga2–As5", "group": "AsH₂, which leaves", "length_ang": 2.428, "bond_order": 0.95, "charge": -0.14}, {"atoms": "Ga2–O1", "group": "OH", "length_ang": 1.856, "bond_order": 0.68, "charge": -0.94, "hydrogen_bonds_accepted": 0, "angle_from_the_leaving_atom": 122}, {"atoms": "Ga2–O3", "group": "OH₂", "length_ang": 2.097, "bond_order": 0.33, "charge": -0.68, "hydrogen_bonds_accepted": 0, "angle_from_the_leaving_atom": 106}, {"atoms": "Ga2–O4", "group": "OH", "length_ang": 1.854, "bond_order": 0.68, "charge": -0.94, "hydrogen_bonds_accepted": 0, "angle_from_the_leaving_atom": 123}], "highest_filled_eV": -8.891, "lowest_empty_eV": 0.555}, "etchant_with_its_waters": {"molecules": "HSO₄⁻ + H₃O⁺ + 2 H₂O", "highest_filled_eV": -10.471, "imaginary_modes_counted_as_real_per_cm": ["7i"]}}, "mechanism": "binding first: the metal takes a new group, beside its waters or in place of one, and the bond breaks afterwards", "lowest_path_found": [{"point": "the reactants' complex", "molecules": "AsGaH₈O₃²⁺ + SO₄²⁻ + 3 H₂O", "free_energy_at_25_C_kJ_per_mol": {"ωB97M-V": -38.0, "PBE0-D3(BJ)": -46.0, "r²SCAN-D4": -42.9, "LC-ωPBE-D3(BJ)": -37.1, "ωB97M-V in C-PCM": -33.4}, "energy_without_thermal_terms_by_ωB97M-V_kJ_per_mol": -115.4, "centre": "Ga2", "centre's_charge": 1.1, "centre's_neighbours": [{"atoms": "Ga2–As5", "group": "AsH₂, which leaves", "length_ang": 2.403, "bond_order": 1.06, "charge": -0.03}, {"atoms": "Ga2–O1", "group": "OH₂", "length_ang": 1.942, "bond_order": 0.49, "charge": -0.71, "hydrogen_bonds_accepted": 0, "angle_from_the_leaving_atom": 118}, {"atoms": "Ga2–O3", "group": "OH₂", "length_ang": 1.937, "bond_order": 0.48, "charge": -0.72, "hydrogen_bonds_accepted": 0, "angle_from_the_leaving_atom": 122}, {"atoms": "Ga2–O4", "group": "OH₂", "length_ang": 1.96, "bond_order": 0.47, "charge": -0.7, "hydrogen_bonds_accepted": 0, "angle_from_the_leaving_atom": 118}], "imaginary_modes_counted_as_real_per_cm": ["26i"]}, {"point": "saddle 1", "what": "Between the two ends of its descents, H20 moves from O6 to As5.", "unstable_mode_per_cm": "1005i", "that_mode_mostly_changes": ["O6–H20", "As5–H20"], "free_energy_at_25_C_kJ_per_mol": {"ωB97M-V": 21.4, "PBE0-D3(BJ)": 11.8, "r²SCAN-D4": 7.8, "LC-ωPBE-D3(BJ)": 7.5, "ωB97M-V in C-PCM": 28.3}, "energy_without_thermal_terms_by_ωB97M-V_kJ_per_mol": -44.1, "centre": "Ga2", "centre's_charge": 1.13, "centre's_neighbours": [{"atoms": "Ga2–As5", "group": "AsH₃, which leaves", "length_ang": 2.431, "bond_order": 0.82, "charge": 0.14}, {"atoms": "Ga2–O1", "group": "OH₂", "length_ang": 2.093, "bond_order": 0.34, "charge": -0.71, "hydrogen_bonds_accepted": 0, "angle_from_the_leaving_atom": 96}, {"atoms": "Ga2–O3", "group": "OH", "length_ang": 1.839, "bond_order": 0.72, "charge": -0.92, "hydrogen_bonds_accepted": 0, "angle_from_the_leaving_atom": 136}, {"atoms": "Ga2–O4", "group": "OH₂", "length_ang": 2.105, "bond_order": 0.35, "charge": -0.71, "hydrogen_bonds_accepted": 0, "angle_from_the_leaving_atom": 92}, {"atoms": "Ga2–O12", "group": "OH₂", "length_ang": 1.996, "bond_order": 0.41, "charge": -0.7, "hydrogen_bonds_accepted": 0, "angle_from_the_leaving_atom": 109}], "other_changing_bonds": [{"atoms": "As5–H20", "length_ang": 1.69, "bond_order": 0.62}, {"atoms": "O6–H20", "length_ang": 1.346, "bond_order": 0.3}]}, {"point": "intermediate 1", "what": "an intermediate with the bond whole, and no new group other than water on the metal", "molecules": "AsGaH₁₂O₅²⁺ + SO₄²⁻ + H₂O", "free_energy_at_25_C_kJ_per_mol": {"ωB97M-V": -18.5, "PBE0-D3(BJ)": -10.2, "r²SCAN-D4": -21.3, "LC-ωPBE-D3(BJ)": -24.9, "ωB97M-V in C-PCM": -7.7}, "energy_without_thermal_terms_by_ωB97M-V_kJ_per_mol": -92.0, "centre": "Ga2", "centre's_charge": 1.17, "centre's_neighbours": [{"atoms": "Ga2–As5", "group": "AsH₃, which leaves", "length_ang": 2.597, "bond_order": 0.59, "charge": 0.37}, {"atoms": "Ga2–O1", "group": "OH", "length_ang": 1.894, "bond_order": 0.6, "charge": -0.9, "hydrogen_bonds_accepted": 1, "angle_from_the_leaving_atom": 90}, {"atoms": "Ga2–O3", "group": "OH₂", "length_ang": 2.048, "bond_order": 0.38, "charge": -0.7, "hydrogen_bonds_accepted": 0, "angle_from_the_leaving_atom": 90}, {"atoms": "Ga2–O4", "group": "OH₂", "length_ang": 2.036, "bond_order": 0.4, "charge": -0.7, "hydrogen_bonds_accepted": 0, "angle_from_the_leaving_atom": 90}, {"atoms": "Ga2–O11", "group": "OH₂", "length_ang": 2.038, "bond_order": 0.38, "charge": -0.7, "hydrogen_bonds_accepted": 0, "angle_from_the_leaving_atom": 175}, {"atoms": "Ga2–O13", "group": "OH₂", "length_ang": 2.073, "bond_order": 0.35, "charge": -0.69, "hydrogen_bonds_accepted": 0, "angle_from_the_leaving_atom": 90}]}, {"point": "saddle 2", "what": "Between the two ends of its descents, Ga2–O6 forms.", "unstable_mode_per_cm": "60i", "that_mode_mostly_changes": ["Ga2–O6"], "free_energy_at_25_C_kJ_per_mol": {"ωB97M-V": -3.0, "PBE0-D3(BJ)": 3.5, "r²SCAN-D4": -3.5, "LC-ωPBE-D3(BJ)": -13.9, "ωB97M-V in C-PCM": 5.6}, "energy_without_thermal_terms_by_ωB97M-V_kJ_per_mol": -71.6, "centre": "Ga2", "centre's_charge": 1.15, "centre's_neighbours": [{"atoms": "Ga2–As5", "group": "AsH₃, which leaves", "length_ang": 2.5, "bond_order": 0.68, "charge": 0.41}, {"atoms": "Ga2–O1", "group": "OH₂", "length_ang": 2.0, "bond_order": 0.41, "charge": -0.69, "hydrogen_bonds_accepted": 0, "angle_from_the_leaving_atom": 144}, {"atoms": "Ga2–O3", "group": "OH", "length_ang": 1.847, "bond_order": 0.69, "charge": -0.94, "hydrogen_bonds_accepted": 0, "angle_from_the_leaving_atom": 112}, {"atoms": "Ga2–O4", "group": "OH₂", "length_ang": 2.058, "bond_order": 0.37, "charge": -0.7, "hydrogen_bonds_accepted": 0, "angle_from_the_leaving_atom": 92}, {"atoms": "Ga2–O6", "group": "O(S)", "length_ang": 2.771, "bond_order": 0.12, "charge": -1.0, "hydrogen_bonds_accepted": 1, "angle_from_the_leaving_atom": 68}, {"atoms": "Ga2–O12", "group": "OH₂", "length_ang": 2.017, "bond_order": 0.41, "charge": -0.72, "hydrogen_bonds_accepted": 0, "angle_from_the_leaving_atom": 91}]}, {"point": "intermediate 2", "what": "an intermediate with the bond whole, and a new group other than water on the metal", "molecules": "AsGaH₁₀SO₈ + 2 H₂O", "free_energy_at_25_C_kJ_per_mol": {"ωB97M-V": -36.0, "PBE0-D3(BJ)": -23.8, "r²SCAN-D4": -34.7, "LC-ωPBE-D3(BJ)": -40.4, "ωB97M-V in C-PCM": -40.0}, "energy_without_thermal_terms_by_ωB97M-V_kJ_per_mol": -104.9, "centre": "Ga2", "centre's_charge": 1.15, "centre's_neighbours": [{"atoms": "Ga2–As5", "group": "AsH₃, which leaves", "length_ang": 2.591, "bond_order": 0.58, "charge": 0.36}, {"atoms": "Ga2–O1", "group": "OH₂", "length_ang": 2.057, "bond_order": 0.36, "charge": -0.7, "hydrogen_bonds_accepted": 0, "angle_from_the_leaving_atom": 173}, {"atoms": "Ga2–O3", "group": "OH", "length_ang": 1.878, "bond_order": 0.63, "charge": -0.95, "hydrogen_bonds_accepted": 0, "angle_from_the_leaving_atom": 98}, {"atoms": "Ga2–O4", "group": "OH₂", "length_ang": 2.075, "bond_order": 0.36, "charge": -0.7, "hydrogen_bonds_accepted": 0, "angle_from_the_leaving_atom": 89}, {"atoms": "Ga2–O6", "group": "O(S)", "length_ang": 2.003, "bond_order": 0.44, "charge": -0.95, "hydrogen_bonds_accepted": 0, "angle_from_the_leaving_atom": 85}, {"atoms": "Ga2–O12", "group": "OH₂", "length_ang": 2.058, "bond_order": 0.36, "charge": -0.7, "hydrogen_bonds_accepted": 0, "angle_from_the_leaving_atom": 92}]}, {"point": "saddle 3", "what": "Between the two ends of its descents, Ga2–As5 breaks.", "unstable_mode_per_cm": "49i", "that_mode_mostly_changes": ["Ga2–As5"], "free_energy_at_25_C_kJ_per_mol": {"ωB97M-V": -29.0, "PBE0-D3(BJ)": -12.6, "r²SCAN-D4": -26.2, "LC-ωPBE-D3(BJ)": -25.9, "ωB97M-V in C-PCM": -36.4}, "energy_without_thermal_terms_by_ωB97M-V_kJ_per_mol": -95.9, "centre": "Ga2", "centre's_charge": 1.29, "centre's_neighbours": [{"atoms": "Ga2–As5", "group": "AsH₃, which leaves", "length_ang": 3.273, "bond_order": 0.19, "charge": 0.18}, {"atoms": "Ga2–O1", "group": "OH₂", "length_ang": 2.062, "bond_order": 0.35, "charge": -0.69, "hydrogen_bonds_accepted": 0, "angle_from_the_leaving_atom": 85}, {"atoms": "Ga2–O3", "group": "OH", "length_ang": 1.837, "bond_order": 0.7, "charge": -0.93, "hydrogen_bonds_accepted": 0, "angle_from_the_leaving_atom": 82}, {"atoms": "Ga2–O4", "group": "OH₂", "length_ang": 2.025, "bond_order": 0.38, "charge": -0.7, "hydrogen_bonds_accepted": 0, "angle_from_the_leaving_atom": 91}, {"atoms": "Ga2–O6", "group": "O(S)", "length_ang": 1.922, "bond_order": 0.5, "charge": -0.94, "hydrogen_bonds_accepted": 0, "angle_from_the_leaving_atom": 70}, {"atoms": "Ga2–O12", "group": "OH₂", "length_ang": 1.972, "bond_order": 0.43, "charge": -0.69, "hydrogen_bonds_accepted": 0, "angle_from_the_leaving_atom": 174}]}, {"point": "the products' complex", "molecules": "GaH₉SO₉ + AsH₃ + H₂O", "free_energy_at_25_C_kJ_per_mol": {"ωB97M-V": -54.0, "PBE0-D3(BJ)": -31.8, "r²SCAN-D4": -50.3, "LC-ωPBE-D3(BJ)": -48.0, "ωB97M-V in C-PCM": -64.3}, "energy_without_thermal_terms_by_ωB97M-V_kJ_per_mol": -121.3, "centre": "Ga2", "centre's_charge": 1.3, "centre's_neighbours": [{"atoms": "Ga2–As5", "group": "AsH₃, which leaves", "length_ang": 4.472, "bond_order": 0, "charge": 0.12}, {"atoms": "Ga2–O1", "group": "OH₂", "length_ang": 2.088, "bond_order": 0.35, "charge": -0.69, "hydrogen_bonds_accepted": 0}, {"atoms": "Ga2–O3", "group": "OH", "length_ang": 1.861, "bond_order": 0.66, "charge": -0.95, "hydrogen_bonds_accepted": 0}, {"atoms": "Ga2–O4", "group": "OH₂", "length_ang": 2.044, "bond_order": 0.36, "charge": -0.67, "hydrogen_bonds_accepted": 0}, {"atoms": "Ga2–O6", "group": "O(S)", "length_ang": 1.97, "bond_order": 0.47, "charge": -0.95, "hydrogen_bonds_accepted": 0}, {"atoms": "Ga2–O11", "group": "OH₂", "length_ang": 2.036, "bond_order": 0.37, "charge": -0.7, "hydrogen_bonds_accepted": 0}, {"atoms": "Ga2–O12", "group": "OH₂", "length_ang": 2.077, "bond_order": 0.35, "charge": -0.69, "hydrogen_bonds_accepted": 0}], "imaginary_modes_counted_as_real_per_cm": ["12i"]}], "barrier": {"at_25_C_kJ_per_mol": {"ωB97M-V": 71.2, "r²SCAN-D4": 58.5, "LC-ωPBE-D3(BJ)": 55.4, "ωB97M-V in C-PCM": 86.5}, "range_over_the_methods_kJ_per_mol": 31.1, "that_range_as_percent_of_ωB97M-V's_barrier": 44, "by_ωB97M-V_it_runs": "from intermediate 3, a side well that is reached more easily than that top, to saddle 1", "its_parts_by_ωB97M-V_kJ_per_mol": {"energy_in_a_vacuum": 119.5, "the_continuum": -38.6, "zero_point_energy": -14.0, "thermal_enthalpy": -2.5, "minus_T_times_entropy": 6.8}, "the_same_rise_by_the_structures'_B3LYP-D4_kJ_per_mol": 73.1}, "rates": [{"celsius": 25, "barrier_by_ωB97M-V_kJ_per_mol": 71.2, "log10_of_the_rate_per_second_with_1_mol_per_L_of_etchant_with_its_parts_together": {"ωB97M-V": 0.3, "PBE0-D3(BJ)": 1.3, "r²SCAN-D4": 2.6, "LC-ωPBE-D3(BJ)": 3.1, "ωB97M-V in C-PCM": -2.4}}, {"celsius": 80, "barrier_by_ωB97M-V_kJ_per_mol": 72.1, "log10_of_the_rate_per_second_with_1_mol_per_L_of_etchant_with_its_parts_together": {"ωB97M-V": 2.2, "PBE0-D3(BJ)": 3.1, "r²SCAN-D4": 4.1, "LC-ωPBE-D3(BJ)": 4.5, "ωB97M-V in C-PCM": -0.1}}, {"celsius": 160, "barrier_by_ωB97M-V_kJ_per_mol": 73.3, "log10_of_the_rate_per_second_with_1_mol_per_L_of_etchant_with_its_parts_together": {"ωB97M-V": 4.1, "PBE0-D3(BJ)": 4.8, "r²SCAN-D4": 5.7, "LC-ωPBE-D3(BJ)": 6.0, "ωB97M-V in C-PCM": 2.3}}], "another_path": {"mechanism": "binding first: the metal takes a new group, beside its waters or in place of one, and the bond breaks afterwards", "points": ["the reactants' complex", {"point": "saddle 4", "what": "Between the two ends of its descents, Ga2–O6 forms and H22 moves from O10 to O3.", "unstable_mode_per_cm": "30i", "that_mode_mostly_changes": ["Ga2–O6"], "free_energy_at_25_C_kJ_per_mol": {"ωB97M-V": -21.4, "PBE0-D3(BJ)": -21.4, "r²SCAN-D4": -21.6, "LC-ωPBE-D3(BJ)": -18.9, "ωB97M-V in C-PCM": -28.0}, "energy_without_thermal_terms_by_ωB97M-V_kJ_per_mol": -89.9, "centre": "Ga2", "centre's_charge": 1.05, "centre's_neighbours": [{"atoms": "Ga2–As5", "group": "AsH₂, which leaves", "length_ang": 2.416, "bond_order": 0.99, "charge": -0.1}, {"atoms": "Ga2–O1", "group": "OH₂", "length_ang": 2.068, "bond_order": 0.36, "charge": -0.69, "hydrogen_bonds_accepted": 0, "angle_from_the_leaving_atom": 105}, {"atoms": "Ga2–O3", "group": "OH", "length_ang": 1.87, "bond_order": 0.62, "charge": -0.84, "hydrogen_bonds_accepted": 1, "angle_from_the_leaving_atom": 135}, {"atoms": "Ga2–O4", "group": "OH₂", "length_ang": 1.953, "bond_order": 0.46, "charge": -0.71, "hydrogen_bonds_accepted": 0, "angle_from_the_leaving_atom": 118}, {"atoms": "Ga2–O6", "group": "O(S)", "length_ang": 2.623, "bond_order": 0.16, "charge": -0.96, "hydrogen_bonds_accepted": 1, "angle_from_the_leaving_atom": 83}], "other_changing_bonds": [{"atoms": "O3–H22", "length_ang": 1.485, "bond_order": 0.2}, {"atoms": "O10–H22", "length_ang": 1.043, "bond_order": 0.63}]}, {"point": "intermediate 3", "what": "an intermediate with the bond whole, and a new group other than water on the metal", "molecules": "AsGaH₆SO₆ + 4 H₂O", "free_energy_at_25_C_kJ_per_mol": {"ωB97M-V": -49.9, "PBE0-D3(BJ)": -53.6, "r²SCAN-D4": -50.7, "LC-ωPBE-D3(BJ)": -47.9, "ωB97M-V in C-PCM": -58.2}, "energy_without_thermal_terms_by_ωB97M-V_kJ_per_mol": -125.0, "centre": "Ga2", "centre's_charge": 1.06, "centre's_neighbours": [{"atoms": "Ga2–As5", "group": "AsH₂, which leaves", "length_ang": 2.404, "bond_order": 1.04, "charge": -0.05}, {"atoms": "Ga2–O1", "group": "OH₂", "length_ang": 1.948, "bond_order": 0.47, "charge": -0.72, "hydrogen_bonds_accepted": 0, "angle_from_the_leaving_atom": 119}, {"atoms": "Ga2–O4", "group": "OH₂", "length_ang": 1.946, "bond_order": 0.48, "charge": -0.71, "hydrogen_bonds_accepted": 0, "angle_from_the_leaving_atom": 117}, {"atoms": "Ga2–O6", "group": "O(S)", "length_ang": 1.907, "bond_order": 0.56, "charge": -0.94, "hydrogen_bonds_accepted": 0, "angle_from_the_leaving_atom": 113}]}, {"point": "saddle 5", "what": "Between the two ends of its descents, H22 moves from O11 to As5.", "unstable_mode_per_cm": "1070i", "that_mode_mostly_changes": ["O11–H22", "As5–H22"], "free_energy_at_25_C_kJ_per_mol": {"ωB97M-V": 24.3, "PBE0-D3(BJ)": 17.5, "r²SCAN-D4": 12.9, "LC-ωPBE-D3(BJ)": 14.5, "ωB97M-V in C-PCM": 23.7}, "energy_without_thermal_terms_by_ωB97M-V_kJ_per_mol": -45.2, "centre": "Ga2", "centre's_charge": 1.09, "centre's_neighbours": [{"atoms": "Ga2–As5", "group": "AsH₃, which leaves", "length_ang": 2.434, "bond_order": 0.83, "charge": 0.14}, {"atoms": "Ga2–O1", "group": "OH₂", "length_ang": 2.14, "bond_order": 0.32, "charge": -0.7, "hydrogen_bonds_accepted": 0, "angle_from_the_leaving_atom": 89}, {"atoms": "Ga2–O3", "group": "OH", "length_ang": 1.845, "bond_order": 0.7, "charge": -0.93, "hydrogen_bonds_accepted": 0, "angle_from_the_leaving_atom": 132}, {"atoms": "Ga2–O4", "group": "OH₂", "length_ang": 2.133, "bond_order": 0.33, "charge": -0.71, "hydrogen_bonds_accepted": 0, "angle_from_the_leaving_atom": 93}, {"atoms": "Ga2–O10", "group": "O(S)", "length_ang": 1.933, "bond_order": 0.5, "charge": -0.94, "hydrogen_bonds_accepted": 0, "angle_from_the_leaving_atom": 118}], "other_changing_bonds": [{"atoms": "As5–H22", "length_ang": 1.706, "bond_order": 0.61}, {"atoms": "O11–H22", "length_ang": 1.325, "bond_order": 0.32}]}, "intermediate 2", "saddle 3", "the products' complex"], "barrier_at_25_C_kJ_per_mol": {"ωB97M-V": 74.2, "PBE0-D3(BJ)": 71.2, "r²SCAN-D4": 63.6, "LC-ωPBE-D3(BJ)": 62.4, "ωB97M-V in C-PCM": 81.9}}, "net_reaction": {"about": "That bond's reaction with the neutral reagent, between separate molecules in the continuum with no explicit water, each at 1 mol/L but for water, which is pure. The form of O=S(=O)(O)[O][Ga]([OH])([OH])<-[OH2] that is used has O(S) and OH₂(Ga) in place of the named form's OH(Ga) and OH(S), since none was found that is clearly lower by ωB97M-V. Against eight measured equilibria, ωB97M-V's net reactions are 28 kJ/mol (109%) too favourable for the four in which HF replaces a borate's OH, and 6 (47%) off on average for the rest.", "smiles": "O=S(=O)(O)O + [OH][Ga]([OH])(<-[OH2])[AsH2] >> O=S(=O)(O)[O][Ga]([OH])([OH])<-[OH2] + [AsH3]", "free_energy_at_25_C_kJ_per_mol": {"ωB97M-V": -58.2, "PBE0-D3(BJ)": -51.8, "r²SCAN-D4": -57.8, "LC-ωPBE-D3(BJ)": -60.8, "CCSD(T)": -53.2, "ωB97M-V in C-PCM": -43.3}, "energy_without_thermal_terms_by_ωB97M-V_kJ_per_mol": -72.2}, "other_saddles_or_held_points": {"about": "These are the structures' own B3LYP-D4 energies, with no thermal terms, above the reactants' complex. None is on the paths above.", "list": [{"between": ["the reactants' complex", "intermediate 2"], "is_a_saddle": true, "energy_kJ_per_mol": 93.2, "changing_bonds_ang": ["Ga–O 2.25", "As–H 1.70", "O–H 1.34"]}]}, "starts_in_the_search": 9182, "doubts": ["Some of these results are doubtful; see the notes after them."], "series": ["Ga(OH)₂(H₂O) bound to an element of group V, in which what changes is the group that leaves", "M(OH)₂(H₂O)–AsH₂, in which what changes is the element M", "Ga(OH)₂(H₂O)–AsH₂ with each etchant"], "structures_ang": {"the separate cluster": ["O 1.204 1.830 0.206", "Ga 0.105 0.478 -0.433", "O -0.895 -0.061 1.330", "O -1.271 1.436 -1.225", "As 0.986 -1.588 -1.354", "H 2.050 1.479 0.519", "H -0.441 -0.756 1.840", "H -1.039 0.674 1.952", "H -1.886 0.853 -1.692", "H 1.527 -2.030 0.004", "H -0.340 -2.316 -1.146"], "the reactants' complex": ["O -0.471 1.608 0.176", "Ga -1.346 0.258 1.265", "O -1.245 -1.287 0.101", "O 0.217 -0.184 2.362", "As -3.371 0.874 2.401", "O 2.366 -0.490 -1.421", "S 2.374 -1.372 -0.227", "O 3.575 -2.211 -0.203", "O 2.343 -0.500 1.011", "O 1.143 -2.218 -0.214", "O 0.158 0.776 -2.228", "O -2.063 -0.784 -2.318", "O 1.942 2.182 0.943", "H 0.442 1.906 0.514", "H -1.636 -1.151 -0.825", "H 0.088 -0.886 3.021", "H 0.420 1.453 -2.871", "H -4.129 0.889 1.075", "H -3.709 -0.592 2.661", "H 2.265 1.248 0.896", "H -0.303 1.330 -0.782", "H -0.299 -1.642 -0.033", "H 0.991 0.284 -1.980", "H -1.267 -0.229 -2.498", "H -1.997 -1.542 -2.919", "H 2.428 2.663 0.255", "H 1.084 -0.384 1.838"], "saddle 1": ["O 1.087 1.346 2.022", "Ga -0.803 0.802 1.308", "O -1.521 1.850 2.639", "O -2.671 0.577 0.362", "As -0.286 -1.559 1.048", "O 1.009 -2.075 -1.646", "S 1.296 -0.789 -2.409", "O 1.551 -1.126 -3.806", "O 0.078 0.080 -2.289", "O 2.440 -0.102 -1.779", "O -2.411 -0.898 -1.801", "O -0.239 1.768 -0.344", "O 2.959 -0.079 0.880", "H 1.166 1.256 2.986", "H -2.489 1.807 2.636", "H -3.076 1.417 0.088", "H -2.625 0.001 -0.465", "H -1.555 -2.336 1.256", "H 0.519 -1.987 2.241", "H 0.459 -1.902 -0.430", "H -0.076 1.136 -1.123", "H -1.491 -0.641 -2.054", "H -2.357 -1.838 -1.569", "H 2.771 -0.100 -0.093", "H 0.576 2.287 -0.232", "H 1.840 0.809 1.616", "H 3.849 0.297 0.960"], "intermediate 1": ["O 0.443 0.872 2.008", "Ga -0.123 -0.015 0.434", "O 1.775 -0.502 -0.163", "O -0.808 -0.944 -1.244", "As -0.295 -2.248 1.749", "O 2.403 -0.404 -2.678", "S 1.476 0.409 -3.527", "O 1.297 1.747 -2.877", "O 0.142 -0.275 -3.551", "O 2.007 0.556 -4.884", "O -0.133 1.671 -0.711", "O -1.838 1.061 3.362", "O -2.122 0.378 0.820", "H -0.901 1.113 3.021", "H 2.447 0.007 0.319", "H -0.738 -1.912 -1.200", "H 0.029 2.481 -0.203", "H -0.746 -3.492 1.034", "H -1.226 -2.257 2.929", "H -2.235 0.619 1.786", "H 0.939 1.683 1.823", "H 2.024 -0.460 -1.148", "H 0.449 1.720 -1.544", "H -2.092 1.973 3.573", "H 0.974 -2.739 2.389", "H -2.713 -0.371 0.641", "H -0.436 -0.672 -2.156"], "saddle 2": ["O -1.473 0.357 -0.729", "Ga -0.348 0.600 0.907", "O -1.130 2.024 1.786", "O -1.667 -0.750 1.727", "As 1.558 -0.371 2.202", "O 0.809 -1.536 -0.425", "S 1.177 -1.245 -1.849", "O 2.146 -0.110 -1.842", "O 1.750 -2.424 -2.503", "O -0.078 -0.806 -2.546", "O -0.336 3.386 -1.780", "O 0.941 1.619 -0.264", "O -1.184 -3.012 0.541", "H -0.987 -0.095 -1.509", "H -0.589 2.823 1.706", "H -1.565 -1.678 1.332", "H -1.566 -0.842 2.689", "H 1.423 -1.825 2.532", "H 1.827 0.241 3.547", "H 2.897 -0.294 1.536", "H 0.479 2.283 -0.855", "H 0.152 3.622 -2.585", "H -1.157 2.978 -2.100", "H -0.436 -2.586 0.045", "H 1.492 1.033 -0.869", "H -2.287 -0.151 -0.570", "H -1.847 -3.239 -0.129"], "intermediate 2": ["O -0.304 2.158 -0.333", "Ga -0.122 0.550 0.937", "O -0.530 1.683 2.378", "O -2.107 0.059 0.584", "As 0.123 -1.665 2.259", "O 0.425 -0.547 -0.647", "S 0.292 -0.491 -2.163", "O 1.653 -0.495 -2.727", "O -0.466 -1.677 -2.594", "O -0.428 0.757 -2.515", "O -2.457 -2.157 -0.788", "O 1.891 0.943 1.114", "O 3.266 1.043 -1.129", "H -0.426 1.802 -1.262", "H -0.842 1.170 3.137", "H -2.610 0.769 0.153", "H -2.280 -0.781 0.052", "H -0.689 -2.840 1.789", "H -0.225 -1.659 3.722", "H 1.494 -2.280 2.307", "H 2.058 1.750 1.627", "H -3.314 -2.203 -1.238", "H -1.786 -2.068 -1.508", "H 3.297 1.936 -1.504", "H 2.420 1.018 0.259", "H -1.073 2.716 -0.133", "H 2.740 0.509 -1.774"], "saddle 3": ["O 1.696 0.987 0.889", "Ga -0.319 0.555 0.826", "O -0.689 1.500 2.357", "O -2.204 -0.158 0.629", "As 0.409 -1.806 2.973", "O 0.202 -1.051 -0.093", "S 0.990 -1.279 -1.398", "O 1.459 -2.656 -1.370", "O 0.080 -1.002 -2.520", "O 2.119 -0.308 -1.399", "O -2.566 -0.678 -1.897", "O -0.607 1.904 -0.583", "O 1.332 2.202 -2.258", "H 2.114 0.615 0.069", "H -0.474 0.970 3.139", "H -2.888 0.448 0.958", "H -2.435 -0.390 -0.332", "H -0.224 -3.141 2.610", "H 0.457 -2.100 4.466", "H 1.830 -2.279 2.712", "H -1.417 1.778 -1.105", "H -3.044 -1.498 -2.098", "H -1.633 -0.840 -2.180", "H 1.767 1.333 -2.093", "H 0.151 2.092 -1.242", "H 1.914 1.933 0.923", "H 1.980 2.870 -1.984"], "the products' complex": ["O -1.807 0.098 1.470", "Ga 0.175 0.564 1.011", "O 0.360 1.798 2.393", "O 2.111 0.899 0.444", "As 2.253 1.076 -2.916", "O 0.146 -0.680 -0.516", "S -1.036 -1.060 -1.415", "O -1.570 0.190 -1.995", "O -0.550 -1.990 -2.422", "O -2.056 -1.686 -0.524", "O 0.743 -1.060 2.100", "O -0.489 1.988 -0.348", "O -0.727 -3.147 1.449", "H -2.150 -0.586 0.836", "H -0.343 1.697 3.050", "H 2.238 0.972 -0.534", "H 2.492 1.706 0.829", "H 1.021 1.673 -3.577", "H 2.184 -0.226 -3.699", "H 3.234 1.738 -3.871", "H -1.093 2.641 0.041", "H 0.706 -0.901 3.057", "H 0.192 -1.886 1.918", "H -1.292 -2.756 0.742", "H -0.990 1.517 -1.069", "H -2.408 0.859 1.408", "H -1.345 -3.435 2.139"], "saddle 4": ["O -2.060 1.300 0.021", "Ga -0.601 -0.138 0.301", "O -1.029 -0.443 2.096", "O 0.706 1.311 0.408", "As -0.641 -1.479 -1.708", "O 1.445 -1.663 0.908", "S 1.345 -2.694 1.970", "O 0.469 -3.788 1.571", "O 2.645 -3.120 2.461", "O 0.664 -1.956 3.193", "O -1.921 1.889 -2.572", "O 3.100 0.453 1.072", "O 0.661 2.615 -1.860", "H -2.945 0.997 0.284", "H -1.922 -0.810 2.188", "H 1.652 1.055 0.638", "H -2.013 1.070 -3.087", "H -2.093 -1.125 -2.018", "H -1.030 -2.743 -0.951", "H -0.222 2.383 -2.229", "H -2.125 1.558 -0.943", "H -0.081 -1.331 2.818", "H -2.510 2.534 -2.997", "H 3.749 0.487 0.353", "H 2.712 -0.453 1.036", "H 1.304 2.259 -2.492", "H 0.740 1.832 -0.460"], "intermediate 3": ["O -1.407 -0.084 0.843", "Ga -0.167 1.353 0.402", "O -1.887 -0.524 -2.659", "O -0.148 1.141 -1.532", "As -0.613 3.557 1.253", "O 1.557 0.711 0.905", "S 2.207 -0.687 1.048", "O 1.633 -1.332 2.238", "O 1.871 -1.454 -0.178", "O 3.641 -0.459 1.167", "O -0.801 -2.133 -0.618", "O 1.984 0.007 -2.469", "O -0.839 -0.812 3.283", "H -1.250 -0.932 0.298", "H -1.790 -0.582 -3.623", "H 0.719 0.780 -1.923", "H -0.797 -0.064 3.898", "H -0.878 2.989 2.645", "H -2.082 3.458 0.852", "H -1.318 -0.344 1.817", "H 0.171 -1.988 -0.566", "H -2.836 -0.394 -2.502", "H -1.082 -1.759 -1.478", "H 2.783 0.555 -2.506", "H 2.104 -0.588 -1.689", "H -0.872 0.573 -1.928", "H 0.097 -0.990 3.022"], "saddle 5": ["O -0.459 -2.436 -0.408", "Ga -1.458 -0.582 -0.030", "O -2.996 -1.443 -0.573", "O -2.507 1.249 0.280", "As -0.333 -0.445 2.125", "O 1.708 -0.138 -2.253", "S 0.752 0.899 -1.824", "O 0.531 1.907 -2.854", "O 1.205 1.513 -0.545", "O -0.598 0.220 -1.564", "O 2.511 0.044 1.310", "O 2.212 -2.046 -0.410", "O -0.607 2.999 0.853", "H -0.683 -2.810 -1.276", "H -3.770 -0.867 -0.490", "H -1.859 1.983 0.507", "H -2.974 1.548 -0.517", "H -0.668 -1.716 2.855", "H -1.054 0.569 2.964", "H 0.535 -2.390 -0.379", "H 2.184 0.670 0.608", "H 1.333 -0.175 1.877", "H 2.619 -0.806 0.812", "H 2.153 -1.417 -1.174", "H 2.818 -2.753 -0.680", "H -0.705 3.873 0.446", "H 0.108 2.550 0.338"]}, "notes_on_the_results": {"doubts": ["For saddle 4: the surface is so flat that the vibrations don't confirm it as a saddle."]}, "run_times": ["search by a learned potential (OrbMol-v2) plus a model of solvation (27 atoms): 1,100 s on 32 vCPUs (AMD EPYC).", "convergence of saddles, with the descents to their ends, by B3LYP-D4 in C-PCM water, in PySCF, 7 runs (27 atoms): 921 to 2,530 s each on 16 vCPUs (AMD EPYC).", "relaxation of the lowest candidates by B3LYP-D4 in C-PCM water, in PySCF, 9 runs (27 atoms): 230 to 754 s each on 16 vCPUs (AMD EPYC, Intel Xeon).", "search by a learned potential (OrbMol-v2) plus a model of solvation, 9 runs (11 to 27 atoms): 89 to 1,404 s each on 16 vCPUs (AMD EPYC, Intel Xeon).", "vibrations by B3LYP-D4 in C-PCM water, in PySCF, 12 runs (27 atoms): 632 to 935 s each on 32 vCPUs (AMD EPYC, Intel Xeon).", "def2-TZVPD single points in PySCF, in four functionals in SMD water, and in ωB97M-V also in C-PCM and a vacuum, 16 runs (27 atoms): 587 to 1,505 s each on 8 vCPUs (AMD EPYC, Intel Xeon).", "relaxation of the lowest candidates by B3LYP-D4 in C-PCM water, in PySCF, 5 runs (4 to 16 atoms): 17 to 240 s each on 4 vCPUs (AMD EPYC).", "vibrations by B3LYP-D4 in C-PCM water, in PySCF, 3 runs (4 to 11 atoms): 12 to 272 s each on 4 vCPUs (AMD EPYC).", "vibrations by B3LYP-D4 in C-PCM water, in PySCF, 4 runs (14 to 16 atoms): 167 to 205 s each on 16 vCPUs (AMD EPYC, Intel Xeon).", "def2-TZVPD single points in PySCF, in four functionals in SMD water, and in ωB97M-V also in C-PCM and a vacuum, 7 runs (4 to 16 atoms): 29 to 377 s each on 4 vCPUs (AMD EPYC).", "search by a learned potential (OrbMol-v2) plus a model of solvation, 2 runs (4 to 7 atoms): 15 to 141 s each on 4 vCPUs (AMD EPYC).", "relaxation of the lowest candidates by B3LYP-D4 in C-PCM water, in PySCF, 2 runs (14 atoms): 170 to 191 s each on 8 vCPUs (AMD EPYC, Intel Xeon)."]}